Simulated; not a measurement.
{"formula": "Rb3NaIrO4", "space_group": "C2/c", "property": "relaxed structure and formation energy", "method": {"name": "r²SCAN", "program": "dft", "known_error": "On oxides and halides in our tests, it missed measured formation enthalpies by 0.07 eV per atom and volumes by 1% on average. Its competing phases and elements may have used any of our builds. Put on one zero, their energies agreed within 0.13 meV per atom in nine of ten, but about one magnetic run in fifty ended in another state."}, "notes": ["A learned potential took the relaxation's first steps, and DFT finished it. No distortion of lower symmetry was looked for, except any that an order of spins or orbitals brings, so the crystal may be unstable against one.", "The values with spin–orbit coupling rest on a further run, with no atom moved and the spins started along c. All the others leave it out.", "The hull is built from a list of measured and predicted phases of these elements, in the same method. Most of those were relaxed by a learned potential and then loosely by DFT, which in a few left the potential's cell as it was.", "In our tests the cohesive energies of 22 transition metals missed by 0.4 eV per atom on average, and a compound carries its elements' errors in proportion.", "A label such as Rb1 counts that element's sites, in the structure's order.", "The formation energy is relative to bcc Rb, bcc Na, fcc Ir and O₂ molecules.", "Our list of phases has no other structure of this formula, so none was compared.", "With spin–orbit coupling a gap in r²SCAN is usually too narrow, so it needn't be nearer the real one than the gap without.", "The magnetic orders were compared without spin–orbit coupling, which is strong on Ir, and can change which is lowest.", "r²SCAN can choose the wrong magnetic order, or give one to a crystal that really has none."], "caution": "Some of these results are doubtful; see the notes after them.", "structure": {"cell": {"a": 10.352, "b": 10.65, "c": 6.807, "beta": 94.34}, "sites": [["Rb", "4e", 0, 0.0991, 0.25], ["Rb", "8f", 0.1599, 0.4302, 0.407], ["Na", "4e", 0, 0.7789, 0.25], ["Ir", "4c", 0.25, 0.25, 0], ["O", "8f", 0.0844, 0.3271, 0.0198], ["O", "8f", 0.1647, 0.103, 0.8929]], "relaxed_in": "r²SCAN", "before_relaxation": {"source": "a guess, made by putting other elements into another crystal's structure, and relaxing or resizing it with learned potentials", "space_group": "C2/c", "cell": {"a": 10.473, "b": 10.62, "c": 6.616, "beta": 94.77}, "sites": [["Rb", "4e", 0, 0.0978, 0.25], ["Rb", "8f", 0.161, 0.4251, 0.4255], ["Na", "4e", 0, 0.776, 0.25], ["Ir", "4c", 0.25, 0.25, 0], ["O", "8f", 0.087, 0.3265, 0.0247], ["O", "8f", 0.1656, 0.1057, 0.8821]]}}, "values": {"formation_energy_eV_per_atom": -1.373, "energy_above_hull_meV_per_atom": 2, "cohesive_energy_eV_per_atom": 3.8, "band_gap_eV": 1.19, "gap_is_direct": false, "least_direct_gap_eV": 1.23, "density_g_per_cm3": 4.75, "volume_Å3_per_atom": 20.79, "magnetic_order": "antiferromagnetic", "kind_of_order_is_decided_in_this_method": true, "net_moment_μB_per_formula_unit": 0.0, "formation_energy_with_spin_orbit_eV_per_atom": -1.377, "band_gap_with_spin_orbit_eV": 1.07, "dimensions_of_bonding": 3, "is_polar": false, "nearest_neighbours_Å": {"Ir–O": 1.91, "Na–O": 2.27, "Rb–O": 2.82}, "neighbours": {"Rb1": "6 O (2 at 2.87, 2 at 3.05 and 2 at 3.07 Å)", "Rb2": "5 O at 2.82 to 2.91 Å", "Na": "4 O (2 at 2.27 and 2 at 2.28 Å) [NaO₄, with angles of 73, 113, 120 and 148°]", "Ir": "4 O at 1.91 Å [IrO₄ square]", "O1": "1 Ir at 1.91 Å, 1 Na at 2.27 Å and 4 Rb at 2.82 to 3.05 Å", "O2": "1 Ir at 1.91 Å, 1 Na at 2.28 Å and 4 Rb (2 at 2.86, 1 at 2.87 and 1 at 3.07 Å)"}, "shortest_distances_of_other_pairs_Å": {"Na–Ir": 3.0, "Rb–Na": 3.41, "Rb–Ir": 3.55, "Rb–Rb": 3.71}, "lowest_mixture_of_other_formulas": [{"formula": "Rb4IrO4", "space_group": "C2/m", "share_of_atoms": 0.5, "formation_energy_eV_per_atom": -1.343, "structure_is_by_analogy": true}, {"formula": "Rb2Na2IrO4", "space_group": "P2_1/c", "share_of_atoms": 0.5, "formation_energy_eV_per_atom": -1.407, "structure_is_from": "the Materials Project"}], "energy_above_that_mixture_meV_per_atom": 2}, "notes_on_the_results": {"notes": ["Through its 4 O, Na shares edges with 2 Ir. Through its 4 O, Ir shares edges with 2 Na. That count leaves out Rb.", "The band gap is indirect, from the zone-boundary point k = (1, 0, −0.5) to the zone-boundary point k = (0.5, 0.5, −0.5). The least direct gap lies at the zone-boundary point k = (0.5, 0.5, −0.5). Here k is in the reciprocal axes of the conventional cell.", "Without a U, the gap in r²SCAN of a compound with moments on an open d shell can be several times too narrow."]}, "run_times": {"relaxation_and_ground_state": ["The learned potential PET-MAD, first guess at the structure, which DFT may not use (18 atoms): 15 s on 4 vCPUs (AMD EPYC).", "r²SCAN single point, 2 runs (18 atoms): 12 s (54 k-points, light settings) and 20 s (30 k-points, spin-polarised) on 4 vCPUs (Intel Xeon).", "r²SCAN single point, 13 runs (spin-polarised): from 8 s (18 atoms, 54 k-points, light settings) to 18 s (36 atoms, 30 k-points, light settings) on 16 vCPUs, summing to 3.0 min.", "r²SCAN relaxation (18 atoms, 54 k-points, spin-polarised, 6 steps): 19 s on 16 vCPUs (AMD EPYC).", "r²SCAN single point with band energies, 3 runs (18 atoms, spin-polarised): from 10 s (16 k-points, bands at 19 k-points) to 33 s (120 k-points, bands at 109 k-points) on 16 vCPUs, summing to 67 s.", "r²SCAN+SOC single point with band energies, 2 runs (18 atoms, 16 k-points): 19 s (with a search for the band edges over many further k-points) and 26 s (bands at 19 k-points) on 16 vCPUs.", "Together these used 86 vCPU-minutes."]}}